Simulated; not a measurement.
{"formula": "MnTi3(PO4)6", "space_group": "R3", "property": "orbital make-up of the electronic states", "method": {"name": "r²SCAN+U (U = 1.7 eV on Mn and 1.4 eV on Ti), with Löwdin's projections of the states", "program": "our DFT code", "known_error": "In our tests on eleven compounds of Cr to Ni, VASP's U, which acts on other orbitals than our DFT code's, gave the d states 1 to 9 points more of the valence edge, in one made the lowest empty state another band's, and moved the d states' centre up by up to 0.4 eV and the anion's p down by up to 0.6 in the five where those were compared, while another choice of orbitals often changes a share by 10 to 60% of itself."}, "notes": ["Our DFT code projects the states on free atoms' orbitals, made orthogonal by Löwdin's method, and our own script averages over energy, so counts and shares are approximate.", "A shell's centre is the mean energy of the middle 80% of its filled states, over all its element's atoms, and its marks are the means around their 10% and 90% points. Its count includes its share of the bonds, so a formally empty shell has one too.", "What a shell has below the lowest energy that is counted, as in the 2s bands of N, O and F, is left out, so its count can be short.", "Energies are from the Fermi level, and states are counted down to −12 eV. A shell may have gaps between its marks, so its centre is a mean and needn't be a level. Weight in a distant band can pull a mark far out, and the centre too.", "The U lowers the filled states of the shell that it acts on and raises the empty ones, so these figures depend on its size.", "Densities of states are of both spins, and are converged to about 5%, except beside narrow peaks and in dips. Those at the Fermi level are averaged over about 0.1 eV, so beside a steep edge they take in its tail.", "The rest of the states lies in shells that aren't named, such as most elements' outer s, or in no orbital, as between the atoms. Most metals' empty p shells aren't projected on, so their neighbours' counts and shares take in part of that weight.", "The remaining notes are on the crystal's structure and ground state.", "r²SCAN+U can choose the wrong magnetic order, or give one to a crystal that really has none."], "caution": "The crystal's structure or ground state is in some doubt; see the notes after the results.", "structure": {"cell": {"a": 8.403, "c": 21.808}, "sites": [["Mn", "3a", 0, 0, 0.0009], ["Ti", "3a", 0, 0, 0.2156], ["Ti", "3a", 0, 0, 0.4932], ["Ti", "3a", 0, 0, 0.7114], ["P", "9b", 0.0045, 0.281, 0.1028], ["P", "9b", 0.0092, 0.7167, 0.6041], ["O", "9b", -0.0165, 0.8023, 0.2645], ["O", "9b", 0.0204, 0.8219, 0.546], ["O", "9b", 0.0707, 0.2205, 0.7571], ["O", "9b", 0.0677, 0.2087, 0.0483], ["O", "9b", 0.1488, 0.4829, 0.1089], ["O", "9b", 0.1536, 0.4789, 0.8283], ["O", "9b", 0.1749, 0.7136, 0.3249], ["O", "9b", 0.2018, 0.7443, 0.6162]], "relaxed_in": "r²SCAN+U (U = 1.7 eV on Mn and 1.4 eV on Ti)", "starting_structure": "a calculated one from the Alexandria database"}, "values": {"filled_shells": {"Mn 3d": {"electrons_per_atom": 4.7, "centre_eV": -4.28, "lower_mark_eV": -6.8, "upper_mark_eV": -1.3}, "Ti 3d": {"electrons_per_atom": 1.9, "centre_eV": -3.96, "lower_mark_eV": -7.2, "upper_mark_eV": -1.2}, "P 3p": {"electrons_per_atom": 1.0, "centre_eV": -5.13, "lower_mark_eV": -6.4, "upper_mark_eV": -2.2}, "O 2p": {"electrons_per_atom": 4.9, "centre_eV": -2.92, "lower_mark_eV": -6.5, "upper_mark_eV": -0.5}}, "states_at_the_fermi_level_per_eV_per_atom": 0.25, "mean_states_per_eV_per_atom_in_ranges_from_the_fermi_level": {"−1.5 to 0 eV": 0.67, "−0.3 to 0 eV": 0.5, "0 to 0.3 eV": 0.2, "0 to 1.5 eV": 0.039}, "shares_at_the_fermi_level_percent": {"O 2p": 98, "Ti 3d": 1, "the rest": 1}, "states_at_the_fermi_level_per_eV_per_atom_of_its_element": {"Mn 3d": 0.032, "Ti 3d": 0.018, "P 3p": 0.003, "O 2p": 0.35}}, "ground_state": {"method": "r²SCAN+U", "program": "our DFT code", "energy_above_hull_meV_per_atom": 74, "magnetic_order": "ferromagnetic", "kind_of_order_is_decided_in_this_method": false}, "notes_on_the_results": {"notes": ["Within 1.5 eV of the Fermi level the density of states, per eV and atom and averaged over about 0.1 eV, is highest (0.85) at −0.65 eV. Within 1.5 eV of the Fermi level it is lowest (0.000) at +1.15 eV.", "The remaining notes are on the crystal's structure and ground state.", "The magnetic order is undecided, since the lowest states are too close to rank with confidence.", "A distortion to a lower symmetry strains the crystal by up to 0.3% and shifts atoms by up to 0.08 Å, which is averaged out in the structure that is given.", "The electrons with a U may settle in several states, and this is the lowest that a search found in this cell.", "The ground state's Fermi level lies about 0.2 eV below a gap of about 1.9 eV, with 2 holes between them for every 34 atoms.", "The crystal comes out as a metal with its U, which suits insulators: a U favours moments, and an order of charges or orbitals that would open a gap can be missed."]}, "run_times": {"this_property": ["Our DFT code, r²SCAN+U single point with density of states (34 atoms, 5×5×5 k-mesh, 900-point k-mesh for the density of states, spin-polarised): 18 min on 16 vCPUs (AMD EPYC)."]}}